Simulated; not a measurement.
{"formula": "Rb2K2V2O7", "space_group": "C2/m", "property": "Bader charges", "method": {"name": "r²SCAN, with Bader's analysis of the density", "program": "our DFT code", "known_error": "In our tests on over 100 crystals, our DFT code's and VASP's mean charges of an element differed by 0.01 e in the median, and by about 0.3 e at most, in perchlorates, where our DFT code's match a calculation with all the electrons."}, "notes": ["Sites are numbered by element in the order of the structure's list, and are given only where an element's atoms differ by 0.05 e or more.", "A Bader charge is not an oxidation state: in a salt it's usually smaller, and in an alloy it also counts how the atoms share the space.", "Our own script averages the atoms' charges, and gives any maximum of the density on a bond between two like atoms of a non-metal or metalloid to those atoms.", "The remaining notes are on the crystal's structure and ground state.", "In a chromate or an alkali metal's vanadate, the gap in r²SCAN can be too wide, as four were by 15 to 23% in our tests."], "structure": {"cell": {"a": 10.415, "b": 6.255, "c": 7.39, "beta": 102.14}, "sites": [["Rb", "4i", 0.3271, 0, 0.2976], ["K", "2a", 0, 0, 0], ["K", "2c", 0, 0, 0.5], ["V", "4i", 0.3656, 0, 0.7991], ["O", "2b", 0, 0.5, 0], ["O", "4i", 0.2164, 0, 0.8531], ["O", "8j", 0.1139, 0.2799, 0.3227]], "relaxed_in": "r²SCAN", "starting_structure": "a calculated one, made by putting other elements into a structure from the Materials Project or the Crystallography Open Database and relaxing it with the learned potential PET-OMat"}, "values": {"mean_charges_e": {"Rb": 0.87, "K": 0.87, "V": 2.22, "O": -1.13}, "charges_of_unlike_sites_e": {"O1": -1.22, "O2": -1.11, "O3": -1.11}, "mean_basin_volumes_Å3": {"Rb": 25.5, "K": 19.7, "V": 7.7, "O": 18.5}}, "ground_state": {"method": "r²SCAN", "program": "our DFT code", "energy_above_hull_meV_per_atom": 0, "magnetic_order": "none"}, "run_times": {"this_property": ["Our DFT code, r²SCAN single point with Bader charges (13 atoms, 180 k-points): 32 s on 4 vCPUs (Intel Xeon)."]}}